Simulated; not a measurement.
{"formula": "Rb2PdWS4", "space_group": "Fddd", "property": "effective masses", "method": {"name": "r²SCAN+rVV10 without spin–orbit coupling or phonons, as the bare bands' conductivity masses, averaged over each edge's carriers at 300 K", "program": "The DFT code and BoltzTraP2 26.3.1", "known_error": "In our tests against HSE06 with spin–orbit coupling, r²SCAN's mean masses were 8% off for the electrons of 12 semiconductors and 13% off for the holes of nine, which were mostly too light."}, "notes": ["A carrier's mass is the harmonic mean over directions.", "The distance to the next band is the least at one k-point, among the states within 0.1 eV of the edge.", "A density-of-states mass gives the effective density of states at 300 K, and can lie under the conductivity mass where a band isn't parabolic.", "Coordinates of k are in the reciprocal axes of the conventional cell."], "caution": "The crystal's structure or ground state is in some doubt; see the notes after the results.", "values": {"electron_mass_mₑ": 2.3, "electron_masses_by_direction_mₑ": {"along b": 1.6, "along a": 2.5, "along c": 3.5}, "electron_density_of_states_mass_mₑ": 2.0, "effective_density_of_conduction_states_at_300_K_per_cm3": 7.3e+19, "conduction_bottom_at": "Γ", "distance_to_the_next_conduction_band_eV": 0.0, "hole_mass_mₑ": 1.8, "hole_masses_by_direction_mₑ": {"along c": 1.5, "along a": 1.5, "along b": 3.6}, "hole_density_of_states_mass_mₑ": 2.7, "effective_density_of_valence_states_at_300_K_per_cm3": 1.1e+20, "valence_top_at": "near k = (0.57, 0, 0)", "distance_to_the_next_valence_band_eV": 0.23}, "structure": {"origin_choice": 2, "cell": {"a": 5.584, "b": 13.299, "c": 23.324}, "sites": [["Rb", "16g", 0.125, 0.125, 0.3013], ["Pd", "8a", 0.125, 0.125, 0.125], ["W", "8b", 0.125, 0.125, 0.625], ["S", "32h", 0.0976, 0.2748, 0.8195]], "relaxed_in": "r²SCAN+rVV10", "starting_structure": "a calculated one from the Alexandria database"}, "ground_state": {"method": "r²SCAN+rVV10", "program": "dft", "energy_above_hull_meV_per_atom": 15, "magnetic_order": "none"}, "notes_on_the_results": {"notes": ["The remaining notes are on the crystal's structure and ground state.", "At its size, the gap in r²SCAN+rVV10 is typically 20 to 40% too narrow, by our tests, and can be under half the real one."]}, "run_times": {"this_property": ["r²SCAN+rVV10 single point with band energies, 5 runs (16 atoms, 20 k-points): from 10 s (bands at 42 k-points) to 51 s (bands at 320 k-points) on 16 vCPUs, summing to 2.5 min.", "r²SCAN+rVV10 single point with band energies (16 atoms, 20 k-points, bands at 1 k-point): 20 s on 4 vCPUs (Intel Xeon).", "BoltzTraP2, band interpolation and Boltzmann transport (16 atoms, 6 bands, 352 irreducible k-points): 4 s on 4 vCPUs (Intel Xeon).", "Together these used 41 vCPU-minutes."]}}